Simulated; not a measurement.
{"formula": "Kr", "space_group": "P6_3/mmc", "property": "Bader charges", "method": {"name": "r²SCAN+rVV10, with Bader's analysis of the density", "program": "our DFT code", "known_error": "In our tests on over 100 crystals, our DFT code's and VASP's mean charges of an element differed by 0.01 e in the median, and by about 0.3 e at most, in perchlorates, where our DFT code's match a calculation with all the electrons."}, "notes": ["A Bader charge is not an oxidation state: in a salt it's usually smaller, and in an alloy it also counts how the atoms share the space.", "Our own script averages the atoms' charges, and gives any maximum of the density on a bond between two like atoms of a non-metal or metalloid to those atoms.", "The remaining notes are on the crystal's structure and ground state.", "In a crystal of molecules, the gap in r²SCAN+rVV10 was typically 35 to 45% narrower than by G₀W₀ in our tests."], "structure": {"cell": {"a": 3.944, "c": 6.439}, "sites": [["Kr", "2c", "1/3", "2/3", 0.25]], "relaxed_in": "r²SCAN+rVV10", "starting_structure": "a measured one from the Crystallography Open Database"}, "values": {"mean_charges_e": {"Kr": 0.0}, "mean_basin_volumes_Å3": {"Kr": 42.1}}, "ground_state": {"method": "r²SCAN+rVV10", "program": "our DFT code", "energy_above_hull_meV_per_atom": 0, "magnetic_order": "none"}, "notes_on_the_results": {"notes": ["The basins leave out 3% of the cell, where the density is under 0.001 electrons per bohr³."]}, "run_times": {"this_property": ["Our DFT code, r²SCAN+rVV10 single point with Bader charges (2 atoms, 600 k-points): 7 s on 4 vCPUs (Intel Xeon)."]}}